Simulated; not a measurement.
{"formula": "Bi2TeSe2", "space_group": "R-3m", "property": "band gap under pressure", "method": {"name": "r²SCAN+rVV10, from cells of slightly less and more volume with the shape and atoms relaxed, at 0 K", "program": "dft", "known_error": "In our tests of r²SCAN on nine mostly stiff crystals without moments, the gap's dE/d ln V was on average 1.0 eV from the measured one and its dE/dP 7 meV per GPa, though a soft crystal's error per GPa can be many times that."}, "notes": ["Its molecules, chains or layers are only weakly bound to one another, so the modulus, and any slope per GPa, is rough.", "The remaining notes are on the crystal's structure and ground state.", "The ground state's two gaps alone don't show whether spin–orbit coupling has inverted the bands.", "Without spin–orbit coupling, the gap in r²SCAN+rVV10 of a compound of Pb, Bi or Po can be far wider than the real one, as it is in PbTe and Bi₂Te₃.", "With spin–orbit coupling a gap in r²SCAN+rVV10 is usually too narrow, unless the bands are inverted, so it needn't be nearer the real one than the gap without."], "caution": "Some of these results are doubtful; see the notes after them.", "structure": {"cell": {"a": 4.235, "c": 29.878}, "sites": [["Bi", "6c", 0, 0, 0.4043], ["Te", "3a", 0, 0, 0], ["Se", "6c", 0, 0, 0.2122]], "relaxed_in": "r²SCAN+rVV10", "starting_structure": "a calculated one from the Materials Project"}, "values": {"gap_slope_with_pressure_meV_per_GPa": -97.9, "gap_slope_with_log_volume_eV": 2.99, "least_direct_gap_slope_with_log_volume_eV": 2.99, "hydrostatic_bulk_modulus_GPa": 30.5}, "ground_state": {"method": "r²SCAN+rVV10", "program": "dft", "energy_above_hull_meV_per_atom": 41, "band_gap_eV": 0.99, "band_gap_with_spin_orbit_eV": 0.08, "magnetic_order": "none"}, "notes_on_the_results": {"notes": ["With 2% less and more volume (steps of 0.02 in ln V), and the shape and atoms relaxed, the pressure changes by +0.68 and −0.54 GPa, which is a bulk modulus of 30.5 GPa. Each 1% of volume changes a by 0.16% and c by 0.67%.", "The r²SCAN+rVV10 gap changes by −66 meV when squeezed and by +53 meV when stretched, so dE/d ln V is 2.99 eV and dE/dP is −97.9 meV per GPa.", "The gap stays direct, so the least direct gap has nearly the same slope.", "Spin–orbit coupling more than halves the gap in r²SCAN+rVV10, so these values, which leave it out, may be far off.", "The remaining notes are on the crystal's structure and ground state.", "Another structure of this formula, one from the Materials Project in space group R3m, lies 40 meV per atom below the crystal."]}, "run_times": {"this_property": ["r²SCAN+rVV10 relaxation in a fixed cell, 7 runs (5 atoms, 338 k-points): from 12 s (1 step) to 38 s (5 steps) on 16 vCPUs, summing to 2.6 min.", "r²SCAN+rVV10 single point with band energies, 3 runs (5 atoms, bands at 34 k-points): from 18 s (64 k-points) to 20 s (200 k-points) on 4 vCPUs (Intel Xeon), summing to 58 s.", "Together these used 45 vCPU-minutes."]}}